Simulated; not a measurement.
{"formula": "Y2Ni2Pt5Ga", "space_group": "P4/mbm", "property": "magnetic ground state among collinear orders", "method": {"name": "r²SCAN", "program": "dft", "known_error": "On metals of V to Ni other than oxides and halides in our tests, it told rightly whether a magnet has a net moment or is an antiferromagnet in 82 of 96, made strong magnets' net moments 14% too large on average, and gave moments to 13 of 22 that have no magnetic order. Its competing phases and elements may have used any of our builds. Put on one zero, their energies agreed within 0.13 meV per atom in nine of ten, but about one magnetic run in fifty ended in another state."}, "notes": ["The moments are spins alone, and a site's is that within a sphere whose radius is about 0.4 of its atom's shortest bond.", "A label such as Pt1 counts that element's sites, in the structure's order.", "The values with spin–orbit coupling rest on a further run, with no atom moved and the spins started along c. All the others leave it out.", "Moments that are too large can reverse the polarisation's sign, as they do in iron.", "In our tests r²SCAN made most magnetic metals' net moments too large, a few by over half. A weak moment can be several times too large, and even a large one may not be real."], "caution": "Some of these results are doubtful; see the notes after them.", "values": {"magnetic_order": "ferromagnetic", "kind_of_order_is_decided_in_this_method": true, "net_moment_μB_per_formula_unit": 0.62, "magnetisation_T": 0.045, "site_moments_μB": {"Ni": 0.25, "Pt1": 0.07, "Pt2": 0.04}, "spin_polarisation_at_fermi_level_percent": -22, "with_spin_orbit": {"sizes_of_spin_moments_μB": {"Ni": 0.24}, "net_spin_moment_μB_per_formula_unit": 0.57}, "without_it_on_the_same_k_points": {"sizes_of_spin_moments_μB": {"Ni": 0.25}, "net_spin_moment_μB_per_formula_unit": 0.6}, "list_of_orders": [{"order": "parallel spins", "energy_meV_per_magnetic_atom": 0}, {"order": "no moments", "energy_meV_per_magnetic_atom": 6.1}]}, "structure": {"cell": {"a": 9.182, "c": 3.869}, "sites": [["Y", "4g", 0.1741, 0.6741, 0], ["Ni", "4g", 0.3759, 0.8759, 0], ["Pt", "2c", 0, 0.5, 0.5], ["Pt", "8j", 0.0686, 0.2054, 0.5], ["Ga", "2a", 0, 0, 0]], "relaxed_in": "r²SCAN", "starting_structure": "a calculated one from the Alexandria database"}, "ground_state": {"method": "r²SCAN", "program": "dft", "energy_above_hull_meV_per_atom": 30}, "notes_on_the_results": {"notes": ["By their coarse meshes of k-points, the list's energies can be several meV off.", "The polarisation is averaged over about 0.1 eV, and is negative since it favours the minority spin.", "DFT often gives a metal weak moments that the real one lacks, so this one's may not be real.", "This is the lowest state found from seven collinear starts. The list's distances and energies, per Ni, are from rougher runs with fewer k-points, on the structure relaxed from parallel spins. With the full k-points, and relaxed only where that promised a gain, the best other state lies 5.2 meV per Ni higher."]}}